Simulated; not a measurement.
{"formula": "Ca2In3Ga", "space_group": "P3m1", "property": "electric field gradients and quadrupole couplings", "method": {"name": "r²SCAN", "program": "dft", "known_error": "In our tests on 74 crystals, 83 quadrupole couplings of various elements lay typically 10% from the measured ones, and within 25% four times in five, though small ones can be far off."}, "notes": ["The gradients are for atoms at rest. Vzz is the tensor's principal value of largest size. A coupling is the size of eQVzz/h, for the isotope's tabulated quadrupole moment Q (Stone, IAEA, INDC(NDS)-0833, 2021). A site's number counts its element's sites in the structure's order.", "Spin–orbit coupling is left out, which can move the gradients at and beside In. In our tests it moved some heavy elements' by next to nothing, and Bi's in Bi₂Se₃ by over half."], "caution": "Some of these results are doubtful; see the notes after them.", "values": {"sites": {"Ca1": {"Vzz_1e21_V_per_m2": 0.11, "asymmetry": 0.0, "isotope": "43Ca", "quadrupole_coupling_size_MHz": 0.109, "highest_NQR_line_MHz": 0.023}, "Ca2": {"Vzz_1e21_V_per_m2": -0.02}, "In1": {"Vzz_1e21_V_per_m2": 4.41, "asymmetry": 0.0, "isotope": "115In", "quadrupole_coupling_size_MHz": 82.3, "highest_NQR_line_MHz": 13.7}, "In2": {"Vzz_1e21_V_per_m2": 5.94, "asymmetry": 0.0, "isotope": "115In", "quadrupole_coupling_size_MHz": 111, "highest_NQR_line_MHz": 18.5}, "In3": {"Vzz_1e21_V_per_m2": 5.75, "asymmetry": 0.0, "isotope": "115In", "quadrupole_coupling_size_MHz": 107, "highest_NQR_line_MHz": 17.9}, "Ga": {"Vzz_1e21_V_per_m2": 1.92, "asymmetry": 0.0, "Vzz_axis": "along c (towards a neighbouring In)", "isotope": "69Ga", "quadrupole_coupling_size_MHz": 7.96, "highest_NQR_line_MHz": 3.98}}}, "structure": {"cell": {"a": 4.801, "c": 7.687}, "sites": [["Ca", "1a", 0, 0, 0], ["Ca", "1a", 0, 0, 0.4888], ["In", "1b", "1/3", "2/3", 0.2097], ["In", "1b", "1/3", "2/3", 0.7975], ["In", "1c", "2/3", "1/3", 0.6937], ["Ga", "1c", "2/3", "1/3", 0.3048]], "relaxed_in": "r²SCAN", "starting_structure": "a calculated one from the Open Quantum Materials Database"}, "ground_state": {"method": "r²SCAN", "program": "dft", "energy_above_hull_meV_per_atom": 21, "magnetic_order": "none"}, "notes_on_the_results": {"notes": ["By Löwdin's projections, Ga's p orbital along the axis of Vzz holds 0.73 electrons, and the two across it 0.80 each on average. These counts move charge from anions to cations, so they compare only between sites with like neighbours, and to about 0.03 electron. In our tests an imbalance of under 0.2 electron followed the gradient poorly.", "At Ca1, Ca2, In1, In2 and In3, a coarser mesh of k-points may change the gradient by up to a quarter, or by 0.04 × 10²¹ V/m² where it is small.", "At Ca2 the asymmetry comes out as 0.00, and 43Ca's coupling and highest NQR line as 0.024 and 0.005 MHz. Only Vzz is given as a value, and it shows only that the gradient is near zero, since in a metal so small a one may be mostly the k-mesh's noise."]}, "run_times": {"this_property": ["r²SCAN single point with electric field gradients (6 atoms, 3,179 k-points): 18 s on 16 vCPUs (AMD EPYC).", "r²SCAN single point with electric field gradients (6 atoms, 1,521 k-points): 26 s on 4 vCPUs (AMD EPYC).", "r²SCAN single point (6 atoms, 700 k-points): 22 s on 4 vCPUs (AMD EPYC).", "Together these used 8.0 vCPU-minutes."]}}